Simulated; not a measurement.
{"formula": "CsKLi2Se2", "space_group": "P4mm", "property": "spin–orbit splittings at the band edges", "method": {"name": "r²SCAN with spin–orbit coupling", "program": "dft", "known_error": "In our tests on 11 semiconductors with no atom heavier than tellurium, r²SCAN's split-off energies were typically 5% under the measured ones (in Carrier and Wei, arXiv:cond-mat/0403409), while its gaps are usually too narrow, and its spin splittings have had only one test against measurement (Sakano et al., arXiv:1205.3005)."}, "notes": ["The bands, and so the gap, were made self-consistent with spin–orbit coupling, with no atom moved.", "The remaining notes are on the crystal's structure and ground state.", "The gap in r²SCAN+rVV10 is typically 20 to 30% too narrow, by our tests."], "values": {"r²SCAN_gap_without_the_coupling_eV": 2.88, "r²SCAN_gap_with_the_coupling_eV": 2.75, "valence_top_at": "Z", "conduction_bottom_at": "Γ", "valence_spin_splitting_meV": 0, "valence_spin_splitting_coefficient_α_eV_Å": "under 0.05", "conduction_spin_splitting_meV": 0, "conduction_spin_splitting_coefficient_α_eV_Å": 0.07}, "structure": {"cell": {"a": 4.542, "c": 7.788}, "sites": [["Cs", "1a", 0, 0, 0], ["K", "1b", 0.5, 0.5, 0.3352], ["Li", "2c", 0.5, 0, 0.6432], ["Se", "1a", 0, 0, 0.4619], ["Se", "1b", 0.5, 0.5, 0.8102]], "relaxed_in": "r²SCAN+rVV10", "starting_structure": "a calculated one from the Open Quantum Materials Database"}, "ground_state": {"method": "r²SCAN+rVV10", "program": "dft", "energy_above_hull_meV_per_atom": 19, "magnetic_order": "none"}, "notes_on_the_results": {"notes": ["Without the coupling, neither edge is a threefold level that lies clear of the other bands, so no split-off energy is given.", "Spins at the valence edge: the band's two branches lie within 1 meV of each other. Near Z they have no splitting that is linear in k, or one with a coefficient under 0.05 eV Å.", "Spins at the conduction edge: the band's two branches lie within 1 meV of each other. Near Γ they part by 2αk, with a linear coefficient α of 0.07 eV Å across [0 0 1] and next to nothing along it. The spins circle round the point at right angles to k, in Rashba's pattern. Their component along any one axis makes up at most 50% of their squared length, with each direction of k weighted by its splitting squared. Rashba's pattern makes up 100% of the spins' squared length, with the same weights."]}, "run_times": {"this_property": ["r²SCAN single point, 2 runs (6 atoms): 5 s (75 k-points) and 11 s (256 k-points) on 4 vCPUs (Intel Xeon).", "r²SCAN single point with band energies, 2 runs (6 atoms, 75 k-points): 8 s (bands at 11 k-points) and 12 s (bands at 63 k-points) on 4 vCPUs (Intel Xeon).", "r²SCAN+SOC single point with band energies (6 atoms, 75 k-points, with a search for the band edges over many further k-points): 18 s on 16 vCPUs (Intel Xeon).", "Together these used 7.2 vCPU-minutes."]}}